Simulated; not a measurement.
{"formula": "KLuCuS3", "space_group": "Cmcm", "property": "relaxed structure and formation energy", "method": {"name": "r²SCAN", "program": "dft", "known_error": "On compounds other than oxides and halides in our tests, it missed measured formation enthalpies by 0.06 eV per atom and volumes by 1.6% on average. Its competing phases and elements may have used any of our builds. Put on one zero, their energies agreed within 0.13 meV per atom in nine of ten, but about one magnetic run in fifty ended in another state."}, "notes": ["A learned potential took the relaxation's first steps, and DFT finished it. No distortion of lower symmetry was looked for, except any that an order of spins or orbitals brings, so the crystal may be unstable against one.", "The hull is built from a list of measured and predicted phases of these elements, in the same method. Most of those were relaxed by a learned potential and then loosely by DFT, which in a few left the potential's cell as it was.", "In our tests the cohesive energies of 22 transition metals missed by 0.4 eV per atom on average, and a compound carries its elements' errors in proportion.", "The states at the Fermi level are averaged over about 0.1 eV.", "A label such as S1 counts that element's sites, in the structure's order.", "The formation energy is relative to bcc K, hcp Lu (ferromagnetic in r²SCAN, unlike the real metal; the moments lower that metal by about 25 meV per Lu atom), fcc Cu and orthorhombic S₈.", "Our list of phases has no other structure of this formula, so none was compared."], "caution": "Some of these results are doubtful; see the notes after them.", "values": {"formation_energy_eV_per_atom": -1.456, "energy_above_hull_meV_per_atom": 67, "cohesive_energy_eV_per_atom": 4.45, "band_gap_eV": 0.0, "states_at_fermi_level_per_eV_per_atom": 0.56, "unenhanced_sommerfeld_coefficient_mJ_per_K2_per_mol_of_atoms": 1.31, "density_g_per_cm3": 4.52, "volume_Å3_per_atom": 22.89, "magnetic_order": "antiferromagnetic", "kind_of_order_is_decided_in_this_method": true, "net_moment_μB_per_formula_unit": 0.0, "dimensions_of_bonding": 3, "is_polar": false, "nearest_neighbours_Å": {"Cu–S": 2.28, "Lu–S": 2.66, "K–S": 3.25}, "neighbours": {"K": "8 S (2 at 3.25, 4 at 3.30 and 2 at 3.58 Å) and 2 Cu at 3.58 Å [1 more S at 4.30 Å]", "Lu": "6 S (4 at 2.66 and 2 at 2.68 Å) and 4 Cu at 3.27 Å [LuS₆ octahedron]", "Cu": "4 S (2 at 2.28 and 2 at 2.32 Å) and 4 Lu at 3.27 Å [CuS₄ tetrahedron, angles 107 to 118°]", "S1": "2 Cu at 2.32 Å (113° apart), 2 Lu at 2.68 Å and 2 K at 3.25 Å", "S2": "1 Cu at 2.28 Å, 2 Lu at 2.66 Å and 3 K (2 at 3.30 and 1 at 3.58 Å)"}, "shortest_distances_of_other_pairs_Å": {"K–K": 3.86, "Lu–Lu": 3.86, "Cu–Cu": 3.86}, "lowest_mixture_of_other_formulas": [{"formula": "KLuS2", "space_group": "R-3m", "share_of_atoms": 0.667, "formation_energy_eV_per_atom": -2.138, "structure_is_from": "the Materials Project"}, {"formula": "CuS", "space_group": "R-3m", "share_of_atoms": 0.333, "formation_energy_eV_per_atom": -0.293, "structure_is_from": "our own calculations"}], "energy_above_that_mixture_meV_per_atom": 67}, "structure": {"cell": {"a": 3.86, "b": 13.821, "c": 10.298}, "sites": [["K", "4c", 0, 0.2579, 0.25], ["Lu", "4a", 0, 0, 0], ["Cu", "4c", 0, 0.5401, 0.25], ["S", "4c", 0, 0.947, 0.25], ["S", "8f", 0, 0.375, 0.5606]], "relaxed_in": "r²SCAN", "before_relaxation": {"source": "a calculated one from the Open Quantum Materials Database", "space_group": "Cmcm", "cell": {"a": 3.841, "b": 14.223, "c": 10.221}, "sites": [["K", "4c", 0, 0.2528, 0.25], ["Lu", "4a", 0, 0, 0], ["Cu", "4c", 0, 0.5329, 0.25], ["S", "4c", 0, 0.9391, 0.25], ["S", "8f", 0, 0.3777, 0.5632]]}}, "notes_on_the_results": {"notes": ["Through its 6 S, Lu shares edges with 2 Lu and 4 Cu, and corners with 2 Lu (Lu–S–Lu 148°). Through its 4 S, Cu shares edges with 4 Lu, and corners with 2 Cu (Cu–S–Cu 113°). That count leaves out K.", "The CuS in the mixture lies 8 meV per atom below a measured form, which is in space group P6_3/mmc (COD 9009723).", "DFT often gives a metal weak moments that the real one lacks, so this one's may not be real."]}, "run_times": {"relaxation_and_ground_state": ["The learned potential PET-MAD, first guess at the structure, which DFT may not use (12 atoms): 15 s on 4 vCPUs (AMD EPYC).", "r²SCAN single point, 4 runs (12 atoms): from 21 s (144 k-points, light settings) to 60 s (144 k-points, spin-polarised, light settings) on 4 vCPUs (Intel Xeon), summing to 2.5 min.", "r²SCAN single point, 12 runs (spin-polarised): from 12 s (12 atoms, 160 k-points, light settings) to 45 s (24 atoms, 81 k-points, light settings) on 16 vCPUs (Intel Xeon), summing to 5.7 min.", "r²SCAN relaxation (12 atoms, 144 k-points, spin-polarised, 7 steps): 34 s on 16 vCPUs (Intel Xeon).", "r²SCAN single point with band energies (24 atoms, 216 k-points, bands at 114 k-points, spin-polarised): 2.4 min on 16 vCPUs (Intel Xeon).", "Together these used 2.5 vCPU-hours."]}}